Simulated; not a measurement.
{"reaction": "Rh(MeCp)(C2H4)2 → Rh(C2H4)2 + MeCp", "what": "Loss of MeCp from bis(ethylene)(methylcyclopentadienyl)rhodium as a radical, in the gas", "ligands": {"MeCp": "methylcyclopentadienyl", "C2H4": "ethylene"}, "about": "Each species is calculated as one uncharged molecule in vacuum, in its lowest form found, whatever its form in a real solid, liquid or vapour. Molecules are chosen to fill series, and some have never been made.", "series": ["Loss of MeCp from M(MeCp)(C2H4)2 as a radical, in the gas", "Loss of X from Rh(C2H4)2X as a radical, in the gas"], "method": {"program": "The DFT code, in Gaussian basis sets, with all electrons and scalar relativity (X2C).", "structures": "Shapes, conformers and spins were searched with the learned potential OrbMol-v2. The lowest few of each spin were then relaxed in PBE0-D3(BJ), which also gave the harmonic vibrations. That used x2c-TZVPPall on C and H, and the energies' basis on other atoms.", "energies": "Single points on those structures, each with a search for lower electronic states, in x2c-TZVPPall (quadruple zeta from K on) with added diffuse functions, and with no counterpoise correction. Open shells are unrestricted, and so is a singlet where that lowers it. Each species has the spin that is lowest in ωB97M-V, which is the main method. ωB97M(2) is a double hybrid. Its second-order term can fail badly for a partly filled d shell, above all in the first row.", "CCSD(T)": "On restricted Hartree–Fock orbitals, in x2c-TZVPPall, plus MP2's change on going to x2c-QZVPPall with added diffuse functions. Hf to Hg instead have cc-pwCVTZ-PP and cc-pwCVQZ-PP, with core potentials. The valence is correlated, with any shells just under it, and the rest is frozen. It isn't extrapolated to a complete basis.", "thermal_terms": "An ideal gas at 1 bar, of rigid rotors with PBE0-D3(BJ)'s unscaled harmonic vibrations. The entropy of modes under about 100 cm⁻¹ is damped by Grimme's formula. Only one conformer counts, so entropies and free energies of floppy molecules are rough. All the methods share these terms, and the spin–orbit shift.", "charges_and_bond_orders": "Intrinsic charges and spin populations come from the DFT code's own form of intrinsic atomic orbitals, and bond orders are Wiberg–Mayer indices in similar orbitals.", "spin_orbit_coupling": "Its shift is that of self-consistent two-component PBE0, in a triple-zeta basis with spin–orbit core potentials on heavy atoms. A light degenerate radical has its first-order lowering instead, and a free F, Cl or Br atom has its hydride's shift plus that lowering (an atom's from the DFT code's built-in PBE atom)."}, "check_against_measurements": "This reaction counts as unchecked, as the check had too few cases like it. On 30 measured transition metals' bond enthalpies (nearly all to F, Cl or methyl, and none of them to Zr or Hf), ωB97M-V is off by a mean of 18 kJ/mol (4.8%), and passes the marks that were set beforehand.", "check_of_the_search": "Of 139 random reactions that were searched again, with 2.5 times the effort and other random starts, 0 of 263 species and 2 of 32 saddles came out over 4 kJ/mol lower. The largest fall in a barrier was 41 kJ/mol (13%). The reaction enthalpies moved by a mean of 0.1 kJ/mol (0.04%). That leaves out 1 whose repeat hadn't ended.", "doubts": ["Some of these results are doubtful; see the notes after them."], "products_less_reactants": {"enthalpy_at_298_K_kJ_per_mol": {"ωB97M-V": 322.9, "PBE0-D3(BJ)": 323.3, "r²SCAN-D4": 328.8, "ωB97M(2)": 382.9, "CCSD(T)": 366.5}, "agreement": "The 5 values agree on its sign. They span 60 kJ/mol, or 19% of ωB97M-V's.", "its_parts_kJ_per_mol": {"ωB97M-V electronic energy": 341.5, "spin–orbit shift": -2.2, "PBE0-D3(BJ) zero-point energy": -20.7, "heating to 298 K": 4.3}, "PBE0-D3(BJ)_entropy_at_298_K_J_per_mol_K": 208, "ωB97M-V_Gibbs_energy_at_1_bar_kJ_per_mol": {"298 K": 261, "500 K": 218, "700 K": 176}, "D3(BJ)_dispersion's_part_of_PBE0's_value_kJ_per_mol": 28.1}, "the_broken_bond_in_PBE0-D3(BJ)": {"ligand": "MeCp", "binds": "by 5 of its 5 possible donor atoms", "distances_Å": {"Rh–C": [2.196, 2.237, 2.239, 2.259, 2.263]}, "sum_of_those_bonds'_orders": 1.09, "ligand's_intrinsic_charge_e": -0.33, "ligand's_Bader_charge_e": -0.21, "electronic_energy_to_part_the_unrelaxed_fragments_kJ_per_mol": 417, "their_relaxation_afterwards_kJ_per_mol": {"the rest": -60, "the ligand": -14}}, "ceilings_on_the_rate": {"method": "A rough ceiling, as no path was searched: the equilibrium constant, times the rate at which the two products would rejoin if every collision of hard spheres 5 Å across did so, and at most kT/h. A barrier to rejoining, a change of spin or the need to line up makes the real rate lower, perhaps by powers of ten. It's the forward rate alone, in the high-pressure limit, so a small molecule at a reactor's pressure can be far slower, and a surface far faster. The rates aren't checked against measurements, and an error of 10 kJ/mol changes one 8-fold at 300 °C. The methods share their entropies, whose error can be tenfold too, and isn't in the spread.", "200 °C": {"log10_of_the_rate_per_s": {"ωB97M-V": -15.0, "PBE0-D3(BJ)": -15.0, "r²SCAN-D4": -15.6, "ωB97M(2)": -21.6, "CCSD(T)": -19.8}, "spread_across_methods_in_powers_of_ten": 6.6, "in_ωB97M-V": {"set_by": "the products' parting", "ΔH_kJ_per_mol": 323, "log10_of_the_prefactor_of_exp(−ΔH/RT)_per_s": 20.6}}, "300 °C": {"log10_of_the_rate_per_s": {"ωB97M-V": -8.8, "PBE0-D3(BJ)": -8.8, "r²SCAN-D4": -9.3, "ωB97M(2)": -14.3, "CCSD(T)": -12.8}, "spread_across_methods_in_powers_of_ten": 5.5, "in_ωB97M-V": {"set_by": "the products' parting", "ΔH_kJ_per_mol": 322, "log10_of_the_prefactor_of_exp(−ΔH/RT)_per_s": 20.5}}, "400 °C": {"log10_of_the_rate_per_s": {"ωB97M-V": -4.5, "PBE0-D3(BJ)": -4.5, "r²SCAN-D4": -4.9, "ωB97M(2)": -9.1, "CCSD(T)": -7.9}, "spread_across_methods_in_powers_of_ten": 4.7, "in_ωB97M-V": {"set_by": "the products' parting", "ΔH_kJ_per_mol": 321, "log10_of_the_prefactor_of_exp(−ΔH/RT)_per_s": 20.5}}}, "species": [{"species": "Rh(MeCp)(C2H4)2", "name": "bis(ethylene)(methylcyclopentadienyl)rhodium", "formula": "C10H15Rh", "spin": "singlet", "spins_tried": ["singlet", "triplet"], "starts_relaxed": {"by the learned potential": 38, "by DFT, until clearly higher": 6}, "in_PBE0-D3(BJ)": {"bonds_to_the_centre": [{"ligand": "MeCp", "count": 1, "binds": "by 5 of its 5 possible donor atoms", "distances_Å": {"Rh–C": [2.196, 2.237, 2.239, 2.259, 2.263]}, "sum_of_those_bonds'_orders": 1.09, "ligand's_intrinsic_charge_e": -0.33}, {"ligand": "C2H4", "count": 2, "binds": "by 2 of its 2 possible donor atoms", "distances_Å": {"Rh–C": [2.106, 2.11]}, "sum_of_those_bonds'_orders": 1.06, "ligand's_intrinsic_charge_e": -0.21}], "angles_degrees": {"C2H4–Rh–C2H4": [95], "C2H4–Rh–MeCp": [132, 133]}, "centre's_charge_e": {"intrinsic": 0.75, "Bader": 0.51}, "dipole_moment_D": 1.15, "highest_filled_level_eV": -5.66, "orbital_gap_eV": 5.29, "zero_point_energy_kJ_per_mol": 580.4, "entropy_at_298_K_J_per_mol_K": 452, "strongest_harmonic_infrared_bands_[cm⁻¹,km/mol]": [[816, 52], [1242, 30], [3047, 28], [3133, 58], [3228, 47]], "atoms_Å": "Rh 0.000 0.000 0.000; C -0.129 1.518 1.641; C 0.194 0.260 2.214; C -0.588 -0.469 3.251; C 1.478 -0.130 1.708; C 1.927 0.855 0.812; C 0.912 1.858 0.734; H -1.015 2.098 1.847; H -0.534 -1.549 3.106; H -1.637 -0.176 3.232; H -0.198 -0.253 4.249; H 2.001 -1.037 1.971; H 2.854 0.844 0.261; H 0.960 2.754 0.134; C -1.585 -1.386 0.047; C -0.386 -2.059 -0.254; H -2.325 -1.227 -0.727; H -1.997 -1.434 1.049; H -0.200 -2.418 -1.259; H 0.126 -2.624 0.518; C -0.847 0.793 -1.758; C 0.349 0.121 -2.076; H -0.862 1.876 -1.700; H -1.801 0.352 -2.016; H 0.316 -0.837 -2.581; H 1.256 0.687 -2.259"}}, {"species": "Rh(C2H4)2", "name": "bis(ethylene)rhodium", "formula": "C4H8Rh", "spin": "doublet", "⟨S²⟩_in_ωB97M-V": 0.753, "starts_relaxed": {"by the learned potential": 32, "by DFT, until clearly higher": 3}, "in_PBE0-D3(BJ)": {"bonds_to_the_centre": [{"ligand": "C2H4", "count": 2, "binds": "by 2 of its 2 possible donor atoms", "distances_Å": {"Rh–C": [2.12, 2.123]}, "sum_of_those_bonds'_orders": 1.06, "ligand's_intrinsic_charge_e": -0.19}], "angles_degrees": {"C2H4–Rh–C2H4": [179]}, "centre's_charge_e": {"intrinsic": 0.38, "Bader": 0.32}, "centre's_intrinsic_spin_population": 0.98, "dipole_moment_D": 0.01, "highest_filled_level_eV": -5.44, "orbital_gap_eV": 3.18, "zero_point_energy_kJ_per_mol": 278.6, "entropy_at_298_K_J_per_mol_K": 340, "strongest_harmonic_infrared_bands_[cm⁻¹,km/mol]": [[394, 59], [947, 22], [1260, 86], [1540, 18], [3116, 16]], "atoms_Å": "Rh 0.000 0.000 0.000; C -0.716 1.284 1.532; C 0.011 0.250 2.105; H -1.801 1.257 1.521; H -0.268 2.264 1.394; H -0.496 -0.601 2.551; H 1.037 0.406 2.424; C -0.213 -1.165 -1.759; C 0.945 -0.405 -1.855; H -0.166 -2.213 -1.478; H -1.121 -0.856 -2.270; H 0.959 0.508 -2.441; H 1.915 -0.848 -1.650"}}, {"species": "MeCp", "name": "methylcyclopentadienyl radical", "formula": "C6H7", "smiles": "CC1=CC=C[CH]1", "spin": "doublet", "⟨S²⟩_in_ωB97M-V": 0.765}], "notes_on_the_results": {"doubts": ["ωB97M-V's reaction energy is 44 kJ/mol below CCSD(T)'s 385 (both electronic), so the main value is unsure.", "The reaction energy by ωB97M(2) lies 54 kJ/mol outside the range of ωB97M-V, PBE0-D3(BJ) and r²SCAN-D4. Either side may be wrong, as where one determinant describes a species badly."]}, "run_times": ["search over shapes, conformers and spins, with the learned potential OrbMol-v2, 3 runs (13 to 26 atoms): 31 to 200 s each on 4 vCPUs (AMD EPYC, Intel Xeon).", "PBE0-D3(BJ) relaxations and vibrations, in the DFT code (26 atoms): 519 s on 16 vCPUs (AMD EPYC).", "single points in four functionals, with PBE0's charges and bond orders, in the DFT code (26 atoms): 293 s on 16 vCPUs (AMD EPYC).", "PBE0-D3(BJ) relaxations and vibrations, in the DFT code, 2 runs (13 atoms): 57 to 431 s each on 4 vCPUs (AMD EPYC).", "single points in four functionals, with PBE0's charges and bond orders, in the DFT code, 2 runs (13 atoms): 67 to 323 s each on 4 vCPUs (AMD EPYC).", "PBE0 single points without and with spin–orbit coupling, in the DFT code (26 atoms): 21 s on 8 vCPUs (AMD EPYC).", "CCSD(T) in a triple-zeta basis, and MP2 in a quadruple-zeta one, in the DFT code (26 atoms): 44 s on one H200.", "PBE0 single points without and with spin–orbit coupling, in the DFT code, 2 runs (13 atoms): 19 to 83 s each on 4 vCPUs (AMD EPYC).", "CCSD(T) in a triple-zeta basis, and MP2 in a quadruple-zeta one, in the DFT code, 2 runs (13 atoms): 118 to 677 s each on 16 vCPUs (AMD EPYC).", "PBE0-D3(BJ) single points of the two unrelaxed fragments, in the DFT code (13 atoms): 10 s on 8 vCPUs (AMD EPYC)."]}